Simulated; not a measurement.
{"formula": "TaNb2C3", "space_group": "C2/m", "property": "surface energy and work function", "of": {"face": "(0 0 1)", "termination": "half a plane of Nb, with 3 C at 1.31 Å beneath it as cut"}, "method": {"name": "r²SCAN on a slab", "program": "dft", "known_error": "In our r²SCAN tests, work functions were 0.2 eV too low on average and up to 0.7 (37 faces of 16 crystals), and five elements' mean surface energies within 21% of measurement; compounds' are untested."}, "notes": ["The surface stress is rough: in our test on one face of a metal, it went from 0.8 to 1.9 N/m with the mesh and the thickness.", "The cut leaves half of one plane on each side, and a face that ends in a whole plane can have very different values.", "The slab is bare and stoichiometric. A learned potential (PET-OMat) chose its cut and starting positions, from which r²SCAN relaxed it. A reconstruction may have been missed, and no other thickness was tried.", "The values leave out spin–orbit coupling."], "values": {"surface_energy_J_per_m2": 3.47, "work_function_eV": 3.31, "tensile_surface_stress_averaged_over_directions_N_per_m": 0.2, "outer_atoms_move_out_from_slab_middle_A": {"Nb": -0.31}}, "structure": {"cell": {"a": 5.48, "b": 9.494, "c": 5.483, "beta": 109.47}, "sites": [["Ta", "4g", 0, 0.3339, 0], ["Nb", "2a", 0, 0, 0], ["Nb", "2d", 0, 0.5, 0.5], ["Nb", "4h", 0, 0.1653, 0.5], ["C", "4i", 0.2535, 0, 0.753], ["C", "8j", 0.2498, 0.3318, 0.7531]], "relaxed_in": "r²SCAN", "starting_structure": "a calculated one from the Alexandria database", "slab": {"atoms": 48, "thickness_A": 10.3, "surface_cell": {"a": 5.48, "b": 9.49, "gamma": 90.0}}}, "ground_state": {"method": "r²SCAN", "program": "dft", "energy_above_hull_meV_per_atom": 13, "magnetic_order": "none"}, "notes_on_the_results": {"notes": ["The cut breaks 34.6 Nb–C (2.24 to 2.25 Å), 34.6 Nb–Nb (3.14 to 3.18 Å) and 23.1 Ta–Nb (3.16 to 3.17 Å) bonds per nm², for the two new faces together.", "The remaining notes are on the crystal's structure and ground state.", "Another structure of this formula, one from our own calculations in space group P6_3/mcm, lies 7 meV per atom below the crystal."]}, "run_times": {"this_property": ["The learned potential PET-OMat, first guess at the structure, which DFT may not use (12 atoms): 7 s on 4 vCPUs (AMD EPYC).", "The learned potential PET-OMat, screening and relaxations of candidate slabs, 3 runs (at most 112 atoms): from 22 s (1 face) to 2.9 min (17 faces) on 16 vCPUs, summing to 4.0 min.", "r²SCAN relaxation in a fixed cell, 2 runs (cell with vacuum): 73 s (48 atoms, 28 k-points, 5 steps) and 1.7 min (60 atoms, 24 k-points, 8 steps) on 16 vCPUs (Intel Xeon).", "r²SCAN single point, 3 runs: from 77 s (24 atoms, 780 k-points) to 91 s (60 atoms, 54 k-points, cell with vacuum) on 16 vCPUs (Intel Xeon), summing to 4.1 min.", "r²SCAN single point (12 atoms, 1,566 k-points): 52 s on 16 vCPUs (AMD EPYC).", "r²SCAN single point (60 atoms, 56 k-points, cell with vacuum): 5 s on one H100 GPU.", "r²SCAN single point (12 atoms, 1,624 k-points): 1.8 min on 4 vCPUs (Intel Xeon 6975P-C).", "r²SCAN relaxation in a fixed cell (60 atoms, 30 k-points, cell with vacuum, 7 steps): 2.6 min on 16 vCPUs (Intel Xeon).", "Together these used 4.0 vCPU-hours and 5 s of an H100.", "These runs were for 3 cuts of its faces together."]}}